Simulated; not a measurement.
{"formula": "Y8AsP4S3", "space_group": "R-3m", "property": "plasma frequency and Fermi velocity", "method": {"name": "r²SCAN", "program": "The DFT code and BoltzTraP2 26.3.1", "known_error": "In our tests on 28 metals, its plasma frequencies missed the measured ones by 13% in the median and were mostly too high, most of all in the magnets Fe and FeSn, at 1.7 and 2.6 times the measured."}, "notes": ["BoltzTraP2 interpolated the bands from 1156 irreducible k-points. The sums over the Fermi surface are at 300 K, without spin–orbit coupling. The plasma frequency is Drude's, unscreened. All electrons are taken to have one mean free path λ, which isn't calculated. Correlations that make electrons heavier are left out."], "structure": {"cell": {"a": 7.98, "c": 19.579}, "sites": [["Y", "6c", 0, 0, 0.2469], ["Y", "18h", 0.1668, 0.8332, 0.5807], ["As", "3a", 0, 0, 0], ["P", "3b", 0, 0, 0.5], ["P", "9d", 0.5, 0, 0.5], ["S", "9e", 0.5, 0, 0]], "relaxed_in": "r²SCAN", "starting_structure": "a calculated one from the Alexandria database"}, "values": {"plasma_frequency_eV": 4.58, "rms_fermi_velocity_1e5_m_per_s": 8.38, "resistivity_times_mean_free_path_1e-16_ohm_m2": 19.9, "lowest_plasma_frequency_eV": 4.48, "highest_plasma_frequency_eV": 4.63, "resistivity_times_mean_free_path_along_best_axis_1e-16_ohm_m2": 19.6, "resistivity_times_mean_free_path_along_worst_axis_1e-16_ohm_m2": 20.4}, "ground_state": {"method": "r²SCAN", "program": "dft", "energy_above_hull_meV_per_atom": 2, "magnetic_order": "none"}, "notes_on_the_results": {"notes": ["The plasma frequency is 4.63 eV in the ab plane and 4.48 along c, with a root mean square of 4.58. On their own k-mesh, these sums have 0.26 states per eV and atom at the Fermi level.", "The resistivity times λ is 19.6 × 10⁻¹⁶ Ω m² in the ab plane and 20.4 along c, with a harmonic mean of 19.9."]}, "run_times": {"this_property": ["r²SCAN single point with band energies, 9 runs (16 atoms, 5×5×5 k-mesh): from 11 s (bands at 32 k-points) to 65 s (bands at 1,156 k-points) on 16 vCPUs (AMD EPYC), summing to 3.8 min.", "BoltzTraP2, band interpolation and Boltzmann transport, 5 runs (16 atoms): from 3 s (4 bands, 80 irreducible k-points) to 11 s (4 bands, 1,156 irreducible k-points) on 4 vCPUs (AMD EPYC), summing to 29 s.", "Together these used 62 vCPU-minutes."]}}